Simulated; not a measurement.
{"formula": "Na3Cr2H9", "space_group": "P-3m1", "property": "effective masses", "method": {"name": "r²SCAN without spin–orbit coupling or phonons, as the bare bands' conductivity masses, averaged over each edge's carriers at 300 K", "program": "The DFT code and BoltzTraP2 26.3.1", "known_error": "We have no test on magnets or on bands as narrow as its holes', whose masses depend strongly on the functional, and whose real carriers often hop as small polarons."}, "notes": ["A carrier's mass is the harmonic mean over directions.", "The distance to the next band is the least at one k-point, among the states within 0.1 eV of the edge.", "The moments are held in their order, which a real crystal may have lost at 300 K. Another order, even of nearly the same energy, can halve or double a heavy mass.", "Values are capped at 50 mₑ. A heavier mass is only rough, and the interpolation's noise can make it far too light.", "Coordinates of k are in the reciprocal axes of the conventional cell.", "The remaining notes are on the crystal's structure and ground state.", "r²SCAN can choose the wrong magnetic order, or give one to a crystal that really has none."], "caution": "Some of these results are doubtful; see the notes after them.", "values": {"electron_mass_mₑ": 1.1, "electron_masses_by_direction_mₑ": {"in the ab plane": 1.0, "along c": 1.1}, "electron_density_of_states_mass_mₑ": 1.7, "effective_density_of_conduction_states_at_300_K_per_cm3": 5.4e+19, "conduction_bottom_at": "H", "distance_to_the_next_conduction_band_of_its_spin_eV": 0.44, "hole_mass_mₑ": 39, "hole_masses_by_direction_mₑ": {"in the ab plane": 29, "along c": "over 50"}, "hole_density_of_states_mass_mₑ": "over 50", "valence_top_at": "near k = (0.33, 0, 0.17)", "distance_to_the_next_valence_band_of_its_spin_eV": 0.0}, "structure": {"cell": {"a": 5.138, "c": 6.403}, "sites": [["Na", "1a", 0, 0, 0], ["Na", "2d", "1/3", "2/3", 0.3679], ["Cr", "2d", "1/3", "2/3", 0.8522], ["H", "3e", 0.5, 0, 0], ["H", "6i", 0.1843, 0.8157, 0.6952]], "relaxed_in": "r²SCAN", "starting_structure": "a calculated one from the Alexandria database"}, "ground_state": {"method": "r²SCAN", "program": "dft", "energy_above_hull_meV_per_atom": 3, "magnetic_order": "antiferromagnetic"}, "notes_on_the_results": {"notes": ["Holes, whose edge lies at a point near k = (0.33, 0, 0.17): 28.7 mₑ in the ab plane and 120 along c, with a harmonic mean of 38.5. Their density-of-states mass, with all bands and valleys, is 56 mₑ. At the edge's own wavevector, the next band of its spin lies 0.03 eV lower. Among the states within 0.1 eV of the edge, that vertical distance falls to zero.", "HSE06 puts the valence top at Γ, so the holes' masses may differ from these.", "The remaining notes are on the crystal's structure and ground state.", "Without a U, the gap in r²SCAN of a compound with moments on an open d shell can be several times too narrow."]}, "run_times": {"this_property": ["r²SCAN single point with band energies, 5 runs (14 atoms, 288 k-points, spin-polarised): from 7 s (bands at 27 k-points) to 18 s (bands at 320 k-points) on 16 vCPUs (AMD EPYC), summing to 69 s.", "r²SCAN single point with band energies (14 atoms, 288 k-points, bands at 1 k-point, spin-polarised): 10 s on 4 vCPUs (AMD EPYC).", "BoltzTraP2, band interpolation and Boltzmann transport (14 atoms, 16 bands, 265 irreducible k-points): 12 s on 4 vCPUs (AMD EPYC).", "Together these used 20 vCPU-minutes."]}}